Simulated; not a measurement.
{"formula": "Cu2ZnGeTe3S", "space_group": "Cm", "property": "point defect", "of": {"defect": "Te vacancy", "site": ["Te", "2a", 0.613, 0, 0.2034]}, "method": {"name": "r²SCAN+rVV10 supercell at one k-point, searched from several starting structures in PBEsol, corrected for its size, and set against HSE06's band edges", "program": "VASP 6.6.1, with our DFT code for the band edges and the permittivity, and pydefect 0.10.1 for the correction", "known_error": "Seven anion vacancies' levels were 0.6 eV from measured ones on average; formation energies were 0.5 eV off for Schottky and Frenkel pairs, nearly all in halides, and a like calculation of neutral oxygen vacancies was 0.8 eV off; those tests had no host whose gap r²SCAN closes."}, "notes": ["The remaining notes are on the crystal's structure and ground state.", "r²SCAN+rVV10 puts Cu's and Ag's filled d levels too high, so such a compound's gap is typically 0.6 to 1.1 eV too narrow, and can close."], "caution": "Some of these results are doubtful; see the notes after them.", "values": {"host_band_gap_eV": 0.49, "stable_charges": [0], "further_charges_may_be_stable": true, "transition_levels": [], "formation_energy_with_fermi_level_at_valence_band_top_eV": {"0": 1.65}, "formation_energy_with_fermi_level_in_mid_gap_eV": 1.65, "growth_for_these_energies": {"favours_the_defect": "most", "chemical_potentials_from_elements_at_0_K_eV": {"Te": -0.14}, "in_equilibrium_with": ["the phases into which the crystal would decompose, in its place", "elemental Ge", "solid GeTe from Alexandria"]}, "opposite_growth": {"chemical_potentials_from_elements_at_0_K_eV": {"Te": 0.0}, "in_equilibrium_with": ["the phases into which the crystal would decompose, in its place", "elemental Te"], "adds_to_formation_energy_eV": 0.14}}, "structure": {"cell": {"a": 8.185, "b": 8.263, "c": 7.051, "beta": 124.96}, "sites": [["Cu", "4b", 0, 0.2235, 0], ["Zn", "2a", 0.4655, 0, 0.4591], ["Ge", "2a", 0.0059, 0, 0.4673], ["Te", "2a", 0.613, 0, 0.2034], ["Te", "4b", 0.1221, 0.2503, 0.7407], ["S", "2a", 0.112, 0, 0.2246]], "relaxed_in": "r²SCAN+rVV10", "starting_structure": "a calculated one from the Open Quantum Materials Database"}, "ground_state": {"method": "r²SCAN+rVV10", "program": "our DFT code", "energy_above_hull_meV_per_atom": 61, "magnetic_order": "none"}, "notes_on_the_results": {"notes": ["Charges from +2 to 0 were calculated, in a supercell of 48 atoms whose images lie 10.9 Å apart. There, at one mean-value k-point, away from Γ, VASP relaxed seven defect structures with PBEsol, and then, with r²SCAN+rVV10, the best at each charge that the defect held. A relaxation stops, often at its first step in the second functional, once it is predicted to gain under 4 meV more in the first or 8 meV in the second, and that gain is counted. One that runs out of steps may have up to 50 meV left. The size correction (after Kumagai and Oba) uses a static permittivity of 10.8 to 11.8 by axis, from our DFT code's perturbation theory with r²SCAN. That functional gives this crystal next to no gap, so the permittivity is a rough one, from a coarse k-mesh that avoids the points of high symmetry, and with the response to a field in HSE06. Of two sites it is on the one that is lowest at a charge of +2, by 0.05 eV in PBEsol. Its other charges were started only there, and on another site its levels may differ.", "Aligned by the mean electrostatic potential, HSE06's valence-band top lies 0.41 eV below r²SCAN+rVV10's, and its conduction-band bottom 0.11 eV above r²SCAN+rVV10's, whose bands overlap by 0.03 eV with the supercell's settings. Since its bands meet or nearly do, r²SCAN+rVV10's edges needn't be the same states as HSE06's, so whatever rests on them is rough. Spin–orbit coupling is left out, and may narrow that gap by up to a few tenths of an eV. Unless it is said below, a deep level stays put while those edges move, so its depth changes by that edge's shift.", "The defect is neutral at every Fermi level, with no level in the gap.", "At a charge of 0, its 2 nearest Cu (at first 2.57 Å away) move about 0.6 Å outwards, its nearest Ge (at first 2.64 Å away) moves about 0.5 Å inwards, and its nearest Zn (at first 2.68 Å away) moves about 0.6 Å outwards.", "These energies put the crystal 61 meV per atom above its competing phases of other formulas, so it is taken as level with them, which narrows the chemical potentials' range or fixes them.", "No run was made at a negative charge, since the search stops where PBEsol shows no level of the defect's own for more electrons, so such a state isn't ruled out.", "No growth is in equilibrium with so unstable a crystal. Its own atoms' chemical potentials are on average 0.06 eV higher than those that are used, and one element's may be many times that, which would shift the formation energies, but not the levels."]}, "run_times": {"this_property": ["Our DFT code, r²SCAN single point, 2 runs (8 atoms): 25 s (60 k-points) and 35 s (200 k-points) on 4 vCPUs (Intel Xeon).", "Our DFT code, r²SCAN single point with band energies, 4 runs (8 atoms): from 14 s (100 k-points, bands at 4 k-points) to 1.8 min (128 k-points, bands at 1,053 k-points) on 4 vCPUs (Intel Xeon), summing to 3.5 min.", "Our DFT code, HSE06 single point with band energies, 2 runs (8 atoms, 75 k-points): 76 s (bands at 5 k-points) and 1.9 min (bands at 3 k-points) on 16 vCPUs (AMD EPYC).", "Our DFT code, HSE06 single point (8 atoms, 75 k-points): 72 s on 16 vCPUs (AMD EPYC).", "Our DFT code, r²SCAN DFPT permittivity and Born charges with their ground state, stopped by an error (8 atoms, 45 k-points): 2.6 min on 16 vCPUs (AMD EPYC).", "Our DFT code, HSE06 DFPT permittivity and Born charges with their ground state (8 atoms, 45 k-points): 14 min on 16 vCPUs (AMD EPYC).", "Our DFT code, r²SCAN DFPT Γ-point phonons with their ground state (8 atoms, 45 k-points): 30 min on 4 vCPUs (AMD EPYC 9R45).", "pydefect, finite-size charge corrections, 4 runs: 2 to 3 s each on 4 vCPUs (AMD EPYC), summing to 10 s.", "Its runs, timed or not, include those on the perfect crystal, and any on an element, but not those behind its hull of competing phases."]}}